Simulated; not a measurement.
{"formula": "SrTb2S4", "space_group": "Pnma", "property": "phonon spectrum", "method": {"name": "harmonic phonons by finite displacements in r²SCAN", "program": "Our DFT code for the forces and phonopy 4.13 for the interpolation, with our own scripts for the force constants and sums", "known_error": "In our tests of r²SCAN on insulators without moments, the highest optical frequency at Γ, without any longitudinal shift, was typically 1.3% from the measured one (91 crystals) and the entropy at 298 K 1.2% (62), with nine in ten within about 6 and 4%, but one soft polar mode was 30% too low."}, "notes": ["The force constants are from frozen waves at 8 distinct wavevectors, on a superlattice that is at least 8 Å across.", "The LO–TO splitting is from Born charges and ε∞ found by perturbation theory in our DFT code with r²SCAN.", "The optical frequencies at Γ are without the shift of the longitudinal modes.", "On a superlattice under 10 Å across the displacements may be off by 5% or more, since it has few of the long waves on which they rest.", "The sums over the modes are given whether or not the crystal survives to each temperature, and leave out anharmonicity and thermal expansion.", "The sums also lack the part of the 4f electrons that are held in the core.", "An instability between the calculated wavevectors could be missed, as could a weak one to a uniform strain.", "The Debye temperature is that of a Debye spectrum with the same mean frequency, and can lie far from the usual one, which rests on the sound waves.", "The dispersion's lines are in the reciprocal axes of the conventional cell, and run from Γ up to the wave that doubles the primitive cell. A point with * is interpolated, which is least sure for the lowest branches, and can make a real mode imaginary. At ζ = 0 the longitudinal modes have their shift for that direction. On a superlattice under 10 Å across, a low mode with * can be off by half or more, as one was in our test of HfVGe.", "Wavevectors q are in the reciprocal axes of the conventional cell.", "Our tests of these vibrations against measurement had no crystal with a partly filled 4f shell in the core.", "The remaining notes are on the crystal's structure and ground state.", "Tb is calculated as trivalent, with its 4f electrons held in the core, so their moment and levels are left out. Its PAW file is pslibrary's, regenerated with an added f projector that was set by agreement with VASP.", "The gap in r²SCAN is usually too narrow, but the 4f levels that are left out, above all Pr's and Tb's, can really lie inside a wide gap, and make the real one narrower still."], "values": {"has_imaginary_modes": false, "highest_frequency_cm-1": 351, "optical_frequencies_at_gamma_cm-1": [39, 39, 48, 51, 52, 56, 58, 62, 63, 64, 70, 72, 73, 78, 79, 82, 85, 86, 86, 89, 93, 98, 99, 103, 110, 115, 116, 120, 124, 131, 132, 135, 139, 139, 140, 148, 153, 183, 184, 185, 190, 190, 190, 194, 195, 198, 201, 203, 208, 210, 212, 214, 214, 218, 218, 220, 220, 221, 224, 226, 237, 237, 238, 239, 239, 240, 251, 257, 258, 259, 278, 279, 282, 282, 295, 300, 303, 330, 332, 338, 346], "highest_longitudinal_frequency_at_gamma_cm-1": 351, "frequencies_at_zone_boundary_cm-1": {"q = (0, 0, 1/2)": [25, 25, 31, 31, 53, 53, 53, 53, 56, 56, 63, 63, 64, 64, 66, 66, 71, 71, 85, 85, 86, 86, 88, 88, 95, 95, 110, 110, 115, 115, 125, 125, 132, 132, 138, 138, 146, 146, 147, 147, 186, 186, 187, 187, 192, 192, 197, 197, 201, 201, 209, 209, 213, 213, 215, 215, 218, 218, 220, 220, 225, 225, 234, 234, 237, 237, 238, 238, 254, 254, 259, 259, 278, 278, 282, 282, 298, 298, 300, 300, 334, 334, 349, 349], "q = (1/2, 0, 0)": [29, 29, 32, 32, 49, 49, 54, 54, 54, 54, 61, 61, 61, 61, 71, 71, 78, 78, 85, 85, 85, 85, 88, 88, 100, 100, 110, 110, 116, 116, 123, 123, 132, 132, 136, 136, 141, 141, 150, 150, 183, 183, 189, 189, 190, 190, 200, 200, 200, 200, 205, 205, 214, 214, 217, 217, 220, 220, 221, 221, 233, 233, 235, 235, 237, 237, 238, 238, 245, 245, 257, 257, 279, 279, 281, 281, 296, 296, 307, 307, 332, 332, 342, 342], "q = (1/2, 0, 1/2)": [39, 39, 41, 41, 44, 44, 45, 45, 61, 61, 64, 64, 68, 68, 70, 70, 71, 71, 85, 85, 86, 86, 87, 87, 93, 93, 98, 98, 121, 121, 123, 123, 137, 137, 139, 139, 143, 143, 147, 147, 184, 184, 187, 187, 196, 196, 198, 198, 201, 201, 205, 205, 214, 214, 219, 219, 219, 219, 220, 220, 227, 227, 236, 236, 237, 237, 238, 238, 249, 249, 256, 256, 279, 279, 282, 282, 299, 299, 301, 301, 339, 339, 340, 340], "q = (0, 1/2, 0)": [67, 67, 73, 73, 73, 73, 74, 74, 81, 81, 82, 82, 84, 84, 87, 87, 90, 90, 92, 92, 105, 105, 106, 106, 114, 114, 125, 125, 130, 130, 131, 131, 137, 137, 147, 147, 154, 154, 156, 156, 180, 180, 183, 183, 200, 200, 201, 201, 211, 211, 212, 212, 224, 224, 227, 227, 236, 236, 236, 236, 238, 238, 242, 242, 243, 243, 255, 255, 259, 259, 260, 260, 260, 260, 268, 268, 286, 286, 292, 292, 310, 310, 311, 311], "q = (0, 1/2, 1/2)": [68, 68, 72, 72, 74, 74, 75, 75, 82, 82, 82, 82, 84, 84, 87, 87, 88, 88, 91, 91, 104, 104, 105, 105, 116, 116, 127, 127, 130, 130, 130, 130, 139, 139, 144, 144, 153, 153, 158, 158, 179, 179, 183, 183, 200, 200, 201, 201, 211, 211, 212, 212, 227, 227, 229, 229, 229, 229, 235, 235, 242, 242, 242, 242, 247, 247, 254, 254, 256, 256, 259, 259, 263, 263, 266, 266, 286, 286, 292, 292, 311, 311, 311, 311], "q = (1/2, 1/2, 0)": [69, 69, 69, 69, 74, 74, 74, 74, 81, 81, 81, 81, 86, 86, 86, 86, 92, 92, 92, 92, 106, 106, 106, 106, 119, 119, 119, 119, 128, 128, 128, 128, 143, 143, 143, 143, 156, 156, 156, 156, 182, 182, 182, 182, 201, 201, 201, 201, 212, 212, 212, 212, 224, 224, 224, 224, 235, 235, 235, 235, 242, 242, 242, 242, 249, 249, 249, 249, 258, 258, 258, 258, 264, 264, 264, 264, 290, 290, 290, 290, 311, 311, 311, 311], "q = (1/2, 1/2, 1/2)": [70, 70, 70, 70, 74, 74, 74, 74, 83, 83, 83, 83, 86, 86, 86, 86, 91, 91, 91, 91, 104, 104, 104, 104, 122, 122, 122, 122, 129, 129, 129, 129, 141, 141, 141, 141, 157, 157, 157, 157, 182, 182, 182, 182, 201, 201, 201, 201, 212, 212, 212, 212, 226, 226, 226, 226, 233, 233, 233, 233, 243, 243, 243, 243, 251, 251, 251, 251, 258, 258, 258, 258, 262, 262, 262, 262, 290, 290, 290, 290, 311, 311, 311, 311]}, "dispersion_cm-1": {"(ζ, 0, 0)": {"ζ = 0": [0, 0, 0, 39, 42, 48, 51, 52, 56, 58, 62, 63, 64, 70, 72, 73, 78, 79, 82, 85, 86, 86, 89, 93, 99, 103, 103, 115, 116, 118, 120, 124, 131, 135, 136, 139, 139, 144, 148, 153, 183, 184, 185, 190, 190, 191, 194, 195, 198, 203, 208, 210, 212, 214, 214, 218, 218, 219, 220, 220, 224, 226, 237, 237, 238, 239, 239, 240, 246, 251, 257, 258, 276, 279, 282, 282, 295, 298, 303, 309, 331, 333, 338, 346], "ζ = 1/4*": [15, 17, 28, 38, 43, 46, 51, 52, 56, 59, 61, 61, 64, 70, 71, 72, 78, 80, 84, 85, 85, 86, 86, 89, 100, 103, 106, 113, 114, 117, 123, 123, 131, 135, 135, 138, 141, 144, 145, 153, 183, 183, 186, 189, 190, 193, 195, 196, 199, 203, 206, 208, 213, 214, 216, 218, 219, 220, 220, 222, 224, 227, 237, 237, 237, 238, 238, 241, 243, 249, 257, 257, 277, 279, 282, 282, 295, 297, 304, 308, 331, 332, 339, 345], "ζ = 1/2": [29, 29, 32, 32, 49, 49, 54, 54, 54, 54, 61, 61, 61, 61, 71, 71, 78, 78, 85, 85, 85, 85, 88, 88, 100, 100, 110, 110, 116, 116, 123, 123, 132, 132, 136, 136, 141, 141, 150, 150, 183, 183, 189, 189, 190, 190, 200, 200, 200, 200, 205, 205, 214, 214, 217, 217, 220, 220, 221, 221, 233, 233, 235, 235, 237, 237, 238, 238, 245, 245, 257, 257, 279, 279, 281, 281, 296, 296, 307, 307, 332, 332, 342, 342]}, "(0, ζ, 0)": {"ζ = 0": [0, 0, 0, 39, 39, 48, 51, 52, 56, 58, 62, 63, 64, 70, 72, 73, 78, 79, 82, 85, 86, 86, 89, 93, 98, 99, 103, 110, 115, 116, 120, 124, 131, 132, 135, 139, 139, 140, 148, 153, 183, 185, 190, 190, 190, 194, 195, 198, 201, 203, 208, 210, 212, 214, 214, 218, 218, 220, 220, 221, 224, 226, 237, 237, 237, 238, 239, 240, 251, 257, 258, 259, 277, 279, 282, 282, 295, 300, 303, 310, 330, 333, 338, 346], "ζ = 1/4*": [49, 53, 56, 61, 61, 63, 67, 68, 74, 78, 81, 82, 82, 82, 87, 90, 92, 98, 98, 101, 104, 104, 105, 111, 114, 115, 120, 120, 121, 122, 123, 125, 128, 129, 132, 134, 135, 137, 137, 141, 184, 186, 186, 190, 196, 198, 206, 206, 209, 212, 219, 219, 220, 220, 223, 224, 225, 225, 228, 231, 232, 232, 234, 238, 242, 243, 245, 247, 255, 260, 261, 263, 266, 269, 270, 272, 283, 288, 289, 299, 318, 318, 320, 322], "ζ = 1/2": [67, 67, 73, 73, 73, 73, 74, 74, 81, 81, 82, 82, 84, 84, 87, 87, 90, 90, 92, 92, 105, 105, 106, 106, 114, 114, 125, 125, 130, 130, 131, 131, 137, 137, 147, 147, 154, 154, 156, 156, 180, 180, 183, 183, 200, 200, 201, 201, 211, 211, 212, 212, 224, 224, 227, 227, 236, 236, 236, 236, 238, 238, 242, 242, 243, 243, 255, 255, 259, 259, 260, 260, 260, 260, 268, 268, 286, 286, 292, 292, 310, 310, 311, 311]}, "(0, 0, ζ)": {"ζ = 0": [0, 0, 0, 39, 39, 48, 51, 52, 56, 58, 62, 63, 64, 70, 72, 73, 78, 79, 82, 85, 86, 86, 89, 94, 98, 99, 103, 110, 115, 116, 122, 124, 132, 132, 135, 139, 139, 140, 148, 153, 183, 184, 190, 190, 190, 194, 195, 198, 201, 202, 208, 210, 212, 214, 214, 218, 218, 220, 220, 221, 222, 224, 226, 237, 237, 238, 239, 239, 251, 257, 258, 259, 277, 278, 282, 282, 295, 300, 300, 303, 330, 338, 346, 351], "ζ = 1/4*": [13, 16, 28, 35, 43, 45, 50, 56, 57, 60, 62, 63, 65, 66, 70, 72, 75, 77, 82, 85, 85, 87, 88, 89, 97, 97, 106, 110, 112, 121, 122, 125, 132, 133, 136, 138, 141, 142, 148, 152, 184, 185, 189, 189, 191, 194, 195, 198, 201, 201, 208, 210, 212, 213, 215, 216, 217, 220, 220, 221, 224, 224, 228, 237, 237, 238, 238, 239, 252, 256, 258, 259, 278, 279, 282, 282, 296, 299, 300, 302, 331, 337, 347, 350], "ζ = 1/2": [25, 25, 31, 31, 53, 53, 53, 53, 56, 56, 63, 63, 64, 64, 66, 66, 71, 71, 85, 85, 86, 86, 88, 88, 95, 95, 110, 110, 115, 115, 125, 125, 132, 132, 138, 138, 146, 146, 147, 147, 186, 186, 187, 187, 192, 192, 197, 197, 201, 201, 209, 209, 213, 213, 215, 215, 218, 218, 220, 220, 225, 225, 234, 234, 237, 237, 238, 238, 254, 254, 259, 259, 278, 278, 282, 282, 298, 298, 300, 300, 334, 334, 349, 349]}}, "density_of_states": {"bin_width_cm-1": 20, "percent_of_modes": [0, 1, 4, 10, 11, 8, 10, 4, 0, 7, 10, 12, 8, 5, 5, 3, 2, 0]}, "mean_frequency_cm-1": 174, "mean_frequency_by_element_cm-1": {"Sr": 105, "Tb": 108, "S": 224}, "debye_temperature_of_the_mean_frequency_K": 333, "widest_gap_cm-1": 21, "branch_groups": [{"branches": 40, "range_cm-1": [0, 158], "kinetic_energy_percent": {"Tb": 53, "Sr": 29, "S": 18}}, {"branches": 44, "range_cm-1": [179, 351], "kinetic_energy_percent": {"S": 93}}], "zero_point_energy_meV_per_atom": 32.3, "vibrational_free_energy_meV_per_atom": {"50 K": 32, "100 K": 28, "200 K": 9, "298 K": -21, "600 K": -155, "1000 K": -391}, "vibrational_entropy_J_per_K_mol_atoms": {"50 K": 3.7, "100 K": 11.5, "200 K": 24.5, "298 K": 33.5, "600 K": 50.3, "1000 K": 62.9}, "isochoric_heat_capacity_J_per_K_mol_atoms": {"50 K": 7.2, "100 K": 15.3, "200 K": 21.5, "298 K": 23.3, "600 K": 24.5, "1000 K": 24.8}, "isochoric_specific_heat_at_298_K_J_per_g_K": 0.305, "mean_on_site_force_constant_N_per_m": {"Sr": 63, "Tb": 138, "S": 101}, "rms_displacement_along_one_axis_at_298_K_Å": {"Sr": 0.102, "Tb": 0.086, "S": 0.093}, "rms_displacement_along_one_axis_at_0_K_Å": {"Sr": 0.045, "Tb": 0.035, "S": 0.052}, "rms_displacement_by_axis_at_298_K_Å": {"Sr": {"a": 0.113, "b": 0.091, "c": 0.101}, "Tb": {"a": 0.093, "b": 0.079, "c": 0.086}, "S": {"a": 0.099, "b": 0.086, "c": 0.093}}}, "structure": {"cell": {"a": 12.038, "b": 4.007, "c": 14.391}, "sites": [["Sr", "4c", 0.2428, 0.25, 0.1614], ["Tb", "4c", 0.0691, 0.25, 0.39], ["Tb", "4c", 0.0807, 0.25, 0.8988], ["S", "4c", 0.0852, 0.25, 0.579], ["S", "4c", 0.2922, 0.25, 0.8242], ["S", "4c", 0.3692, 0.25, 0.5268], ["S", "4c", 0.478, 0.25, 0.284]], "relaxed_in": "r²SCAN", "starting_structure": "a calculated one from the Materials Project"}, "ground_state": {"method": "r²SCAN", "program": "our DFT code", "energy_above_hull_meV_per_atom": 0, "magnetic_order_without_4f_moments": "none"}, "notes_on_the_results": {"notes": ["The zone's boundary is listed only where a wave doubles the cell. The softest mode there has 61% of its kinetic energy on Tb, 23% on S and 16% on Sr, and moves the atoms mostly along a."]}, "run_times": {"this_property": ["Our DFT code, r²SCAN single point, 115 runs: from 22 s (28 atoms, 48 k-points) to 1.9 min (56 atoms, 24 k-points) on 16 vCPUs, summing to 2.2 h.", "Our DFT code, r²SCAN DFPT permittivity and Born charges with their ground state (28 atoms, 24 k-points, 160-point k-mesh for the field's response in a reduced basis): 11 min on 16 vCPUs (AMD EPYC).", "phonopy, phonon spectrum and thermal properties from given force constants (28 atoms): 6 s on 4 vCPUs (AMD EPYC).", "phonopy, phonon density of states from given force constants (28 atoms): 3 s on 4 vCPUs (AMD EPYC).", "phonopy, phonon dispersion from given force constants (28 atoms): 3 s on 4 vCPUs (AMD EPYC).", "Together these used 38 vCPU-hours."]}}